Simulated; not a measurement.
{"title": "Selective deposition: HfCl₄ [hafnium tetrachloride] on a layer of the inhibitor benzotriazole on amorphous SiO₂ with 4.1 OH per nm²", "layer": {"each_molecule_binds_by": "benzotriazole + OH* → C₆H₄N₃* + H₂O", "molecules_in_the_full_cell": 3, "molecules_per_nm2": 2.1, "note": "The layer is taken as given here, whether or not it would form and last at a process's temperature."}, "notation": "A star marks what is bound to the surface, and an inhibitor's group is written as its formula in square brackets.", "series": [{"series": "Selective deposition: HfCl₄ [hafnium tetrachloride] on a layer of benzotriazole on each surface", "what_changes": "the surface"}, {"series": "Selective deposition: each precursor on a layer of benzotriazole on amorphous SiO₂ with 4.1 OH per nm²", "what_changes": "the precursor"}, {"series": "Selective deposition: HfCl₄ [hafnium tetrachloride] on a layer of each inhibitor on amorphous SiO₂ with 4.1 OH per nm²", "what_changes": "the inhibitor"}], "method": {"slab": "The slab was cut from a glass that the learned potential PET-MAD-S 1.6 quenched from the melt, and that r²SCAN+rVV10 relaxed to zero stress. Its lower part is held, and the cut bonds there are capped with H or OH. That potential chose which silanols to condense, and annealed the top, and r²SCAN+rVV10 then chose among several forms. Learned potentials proposed the layer's packing. For this record DFT relaxed all but the 34 held atoms of the slab's 134 (Si₂₉C₁₈H₂₁N₉O₅₇), in a periodic cell of 12.05 by 12.04 Å at 91° (1.45 nm²) that is 27.5 Å high. Those atoms and that height are the full layer's.", "dft": "Plane-wave PAW DFT, with a cutoff of 540 eV (around which the plane waves fade out), the Γ point alone, Gaussian smearing of 0.01 eV and a dipole correction. Each gas is one molecule in a box, at the same cutoff. Structures were converged on r²SCAN+rVV10's own forces, to 0.05 eV/Å, or at worst 0.1, unless a doubt says otherwise, by our optimiser, in which a learned potential only chooses the next point. Each energy is then a single point with a search for lower electronic states, magnetic ones included. The values in HSE06-D3(BJ), optB88-vdW, rev-vdW-DF2 and ωB97M-V are such single points on r²SCAN+rVV10's structures, and not those methods' own minima or saddles.", "search": "The structures were proposed by the potential PET-MAD (PET-MAD-S 1.6, learned from r²SCAN without spin), with D3(BJ) added. For binding, the whole precursor was dropped on the layer from up to 32 starts, and the lowest were briefly annealed with the layer. A reaction's own start counts as bound too, unless the potential's way in to it has a hump that would hinder it. A lower start behind such a hump is noted, or listed as a reaction if it binds by over 1.8 eV. Each search's energies count from the lowest, in DFT, of a few forms of the layer alone, among them any lower one that it had itself made. These reactions were searched, unless a note says otherwise: the sort that is fastest on the clean face and up to two others, at the roomiest places that the layer leaves, and the likeliest of a few sorts of attack on the inhibitor. For each, the precursor was lowered into the layer from up to 32 starts, held with its bonds half made, and annealed. The lowest structures were climbed to saddles, or scanned along those bonds. Where the top was low, the precursor was also drawn back out by stages, to look for a higher point on its way in. DFT then converged the best path's top and its products, but didn't follow the path between them. A saddle has a negative curvature in DFT along the reacting bonds, and may have soft unstable motions besides. Where none was reached, the top is a structure that springs held, without the springs' energy, which can lie above or below the true saddle. Where the way in has a top too, the values are for the one whose free energy at 500 K is estimated to be higher, and each rate takes whichever is higher by its own method and temperature. A second learned potential also annealed some of the best structures, and its structure is used where DFT found that clearly lower. A lower pose or path, or another reaction altogether, may exist.", "states": "All of these are r²SCAN+rVV10's, unless a key names another method. An atom's number is its place in the cell, and a bonded neighbour is any atom within about 1.3 times the sum of the covalent radii, which at a saddle can be a mere contact. Energies count from the surface before the step, with any arriving gas far away. A slab's gap and edges are those of the whole thin slab at its k-points, surface states and underside included, so they aren't the material's own. The dipole is the whole cell's, and is positive where its positive end is on top. The room above a site is the mean distance to the inhibitors' nearest heavy atom from points 1.5, 3 and 4.5 Å above it, each counted up to 6 Å. Positions are those of the precursor and the atoms that hold it, with the vacuum along +z.", "rates": "Rates are by transition-state theory, from each named method's energies on r²SCAN+rVV10's structures, with a value for each temperature. The spread is the range of the methods' logarithms. rev-vdW-DF2 and optB88-vdW are close kin, so their agreement shows little. Gases are ideal, with their translation, rigid rotation, symmetry number and spin. Calculated vibrations are r²SCAN+rVV10's harmonic ones, of the whole molecule and of the surface's light atoms that it engages. A small imaginary one counts as real, and any under 50 cm⁻¹ is raised to that. Vibrations from the clean face are r²SCAN+rVV10's harmonic ones for the same sort of state without the inhibitor, so they leave out any entropy that crowding takes. Estimated vibrations come from a rule of ours, which turns a gas's rigid motions into soft vibrations and is fitted to calculated ones, so their prefactors are only typical ones. On 919 calculated states, most of them outside that fit, it misses the free energy's thermal part by 12% on average (about 13-fold in a rate at 280 °C), and by far more with bulky ligands, so it's shifted to match a like calculated state where there is one. Every site is taken to cover 0.2 nm², to match the calculated one, to ignore its neighbours and to trap each molecule that strikes it while it's empty. Desorption follows from that by detailed balance. “At once” marks a constant over kT/h, about 10¹³ s⁻¹, where this theory fails and no spread is given. A reaction's rate is how fast an unreacted site is converted for good, if that were its only reaction. A product can fall back until its by-product leaves, or until a further step uses it up, which is assumed to take a second. Only the time that a site spends unreacted is counted, so a rate can exceed that step's. The rate includes the wait for a molecule, so it can't exceed the collisions, and methods that all reach that limit may still differ on the barrier. Tunnelling, other conformers and a weakly bound molecule's free gliding are left out, so the spread isn't the whole error. These are single steps on an ideal face, and not rates of growth."}, "known_errors": ["This method's transition states missed our check against measurements: r²SCAN+rVV10 put 18 of 19, mostly of small molecules on silicon and metals, lower against the gas than experiments do, and was off by 0.38 eV on average (76% of their mean size, or 3.7 decades in a rate at 250 °C), and rev-vdW-DF2 by 0.30 eV (59%). A second check judged r²SCAN+rVV10's mean errors by pass marks that we fixed beforehand. Its measurements are mostly of small molecules, and its desorptions mostly of weakly bound ones, near 200 K. The 55 free-energy barriers to desorption from metals were 22% off, mostly too high, which passes, but is no better than guessing one value for all (rev-vdW-DF2 was 30% off, mostly too low, and misses). Without Au and Ag r²SCAN+rVV10's error is 32%, which would miss. The 31 on bare oxides and graphite were 18% off, which passes (rev-vdW-DF2 was 29% off, and misses). The 20 prefactors of desorption were 1.5 decades off, mostly too high, which only just passes, but is no better than guessing one value for all. The 16 free-energy barriers to a first reaction on metals were 26% off, mostly too low, which misses (rev-vdW-DF2 was 26% off, mostly too low, and misses). The 14 free-energy barriers to a layer's decomposition on metals were 51% off, mostly too high, which misses, and is no better than guessing one value for all (rev-vdW-DF2 was 50% off, and misses). The worst was four times too high, in a perfect layer that left its fragments no free site, and 3 more layers gave no value. The 10 chances that a precursor reacts at a collision were 4.2 decades off, too high in 8, which misses, and is no better than guessing one value for all (rev-vdW-DF2 was 4.0 decades off, too high in 8, and misses). About half of those references are our estimates from the dose that saturates a face, whereas the calculation is for its best site. The 12 chances that H₂ or CH₄ reacts at a collision with a metal were 1.6 decades off, too high in 12, which passes (rev-vdW-DF2 was 1.0 decades off, too high in 10, and passes). The 43 full layers' densities were 27% off, which misses. On metals the outcome was right for 42 of 43 molecules that react on heating, and 18 of 27 that leave whole, which misses. Another 5 of its slowest cases hadn't ended. No rate was checked for a precursor of Mo, Ru or Hf, on a native oxide, or for any precursor on a layer.", "The layer is one packing in a small periodic cell, on an ideal slab, and a missing molecule repeats in every cell. A real layer has a range of gaps, and boundaries and dirt, and can spread aside to make room. A co-reactant can also change it, as by hydrolysing a silane's remaining ligands. So these numbers don't say whether a real film grows. No barrier in a layer has been checked against a measurement.", "Forty cases on layers were searched again, from another seed and with twice the effort. In r²SCAN+rVV10, 76 bound states moved by 0.06 eV on average (5% of the binding), and three were lower by 0.2 to 0.9 eV. 126 reactions' tops moved by 0.15 eV (13% of their mean distance from the gas's level): 12 were lower by 0.2 to 1.3 eV, and 14 higher by 0.2 to 1.0. So the fastest rate at 250 °C moved over a hundredfold on 17 of 75 faces. Both searches share their potentials and their rules for sites, and can miss the same path.", "Outside the rates, energies are electronic ones, extrapolated to no smearing, with no zero-point, thermal or entropy terms and no spin–orbit coupling. They hold for this slab and coverage, and the slab's size wasn't varied for this case.", "These are calculated steps on ideal slabs, and no forecast of whether or where a film grows, even where the methods agree. A rule that we built on such steps called 22 of 50 published cases of selective deposition rightly (44%), where always saying “no selectivity” gets 25.", "The SiO₂ slab isn't in its lowest form. The values here count from the slab as it was prepared, unless they say otherwise."], "doubts": ["This is one patch of 1.5 nm² of one glass, whose sites differ from each other and from other patches'. It has strained small rings, and hollows about 5 Å deep."], "on_the_full_layer": {"the_layer_alone": {"room_above_the_roomiest_site_Å": 3.8, "gap_eV": {"r²SCAN+rVV10": 3.04, "HSE06-D3(BJ)": 3.76}, "band_edges_from_the_vacuum_eV": {"r²SCAN+rVV10": {"highest_filled": -5.72, "lowest_empty": -2.69}, "HSE06-D3(BJ)": {"highest_filled": -6.09, "lowest_empty": -2.33}}, "dipole_e_Å": 0.05}, "binding": {"value": {"quantity": "adsorption energy of the whole precursor, which is negative where it binds", "eV": {"r²SCAN+rVV10": -1.13, "HSE06-D3(BJ)": -1.18, "optB88-vdW": -1.17, "rev-vdW-DF2": -0.91, "ωB97M-V": -1.22}, "agreement": "The slab's 5 methods with dispersion agree on the sign, and span 0.31 eV, or 27% of r²SCAN+rVV10's value."}, "held_by": "bonding of its Hf to the face's O", "shortest_distances_Å": {"its Hf to the face's O": 2.29}, "height_of_its_Hf_above_the_undisturbed_layer's_highest_heavy_atom_Å": -0.9, "bader_charge_of_the_bound_molecule_e": -0.05}, "reactions": [{"sort": "exchange of its Cl with the face's O–H", "equation": "O–H* + HfCl₄ → O–HfCl₃* + HCl", "outcome": "DFT converged a saddle, which in the learned potential leads from the whole precursor to the products. On the way in between the inhibitors, the potential found no hump that lay above both its own top of the reaction and a level 1.1 eV under the gas.", "values": [{"quantity": "energy of the saddle, from the layer and the gas apart", "eV": {"r²SCAN+rVV10": -0.28, "HSE06-D3(BJ)": -0.33, "optB88-vdW": -0.33, "rev-vdW-DF2": -0.1, "ωB97M-V": -0.27}, "agreement": "The slab's 5 methods with dispersion agree on the sign, and span 0.23 eV, or 82% of r²SCAN+rVV10's value."}, {"quantity": "barrier, from the bound precursor to the saddle", "eV": {"r²SCAN+rVV10": 0.86, "HSE06-D3(BJ)": 0.85, "optB88-vdW": 0.84, "rev-vdW-DF2": 0.81, "ωB97M-V": 0.95}, "agreement": "The slab's 5 methods with dispersion span 0.14 eV, or 16% of r²SCAN+rVV10's value."}, {"quantity": "that top less the same reaction's on the clean face, each from its own reactants apart, in its own cell and at its own best site, which needn't be the same one", "eV": {"r²SCAN+rVV10": 0.46, "HSE06-D3(BJ)": 0.4, "optB88-vdW": 0.36, "rev-vdW-DF2": 0.37, "ωB97M-V": 0.44}, "agreement": "The slab's 5 methods with dispersion agree on the sign, and span 0.10 eV, or 22% of r²SCAN+rVV10's value."}, {"quantity": "reaction energy with all the products on the surface, from the layer and the gas apart", "eV": {"r²SCAN+rVV10": -0.32, "HSE06-D3(BJ)": -0.39, "optB88-vdW": -0.4, "rev-vdW-DF2": -0.15, "ωB97M-V": -0.41}, "agreement": "The slab's 5 methods with dispersion agree on the sign, and span 0.26 eV, or 81% of r²SCAN+rVV10's value."}, {"quantity": "reaction energy with its last product in the gas, from the layer and the gas apart", "eV": {"r²SCAN+rVV10": -0.11, "HSE06-D3(BJ)": -0.24, "optB88-vdW": -0.18, "rev-vdW-DF2": 0.0, "ωB97M-V": -0.27}, "agreement": "The slab's 5 methods with dispersion span 0.27 eV, or 245% of r²SCAN+rVV10's value."}], "states": [{"state": "the reaction's top", "energy_eV": -0.28, "lengths_Å": {"H93–Cl137": 1.5, "Hf135–O94": 2.03, "O92–H93": 1.27, "H95–O92": 1.02, "Hf135–Cl137": 2.62, "O94–H95": 1.52}, "height_of_its_Hf_above_the_undisturbed_layer's_highest_heavy_atom_Å": -1.2, "bonded_neighbours_Å": {"O92": "H95 1.02, Si72 1.64", "H93": "Cl137 1.50", "O94": "Si74 1.62, Hf135 2.03", "H95": "O92 1.02", "Hf135": "O94 2.03, Cl138 2.31, Cl139 2.35, Cl136 2.36, Cl137 2.62", "Cl137": "H93 1.50, Hf135 2.62"}, "bader_charges_e": {"O92": -1.44, "H93": 0.53, "O94": -1.51, "H95": 0.67, "Hf135": 2.51, "Cl137": -0.56}, "gap_eV": {"r²SCAN+rVV10": 2.94, "HSE06-D3(BJ)": 3.66}, "dipole_e_Å": -0.54}, {"state": "the products on the surface", "energy_eV": -0.32, "lengths_Å": {"H93–Cl137": 1.34, "Hf135–O94": 1.98, "O92–H93": 1.67, "H95–O92": 0.99, "Hf135–Cl137": 2.74, "O94–H95": 1.67}, "height_of_its_Hf_above_the_undisturbed_layer's_highest_heavy_atom_Å": -1.2, "bonded_neighbours_Å": {"O92": "H95 0.99, Si72 1.62", "H93": "Cl137 1.34", "O94": "Si74 1.62, Hf135 1.98", "H95": "O92 0.99", "Hf135": "O94 1.98, Cl138 2.32, Cl136 2.34, Cl139 2.34, Cl137 2.74", "Cl137": "H93 1.34, Hf135 2.74"}, "bader_charges_e": {"O92": -1.47, "H93": 0.43, "O94": -1.5, "H95": 0.66, "Hf135": 2.5, "Cl137": -0.42}, "gap_eV": {"r²SCAN+rVV10": 3.1, "HSE06-D3(BJ)": 3.84}, "dipole_e_Å": -0.33}, {"state": "the surface without what leaves", "energy_eV": -0.11, "lengths_Å": {"Hf135–O94": 1.95, "H95–O92": 0.98, "O94–H95": 1.67}, "height_of_its_Hf_above_the_undisturbed_layer's_highest_heavy_atom_Å": -1.4, "bonded_neighbours_Å": {"O92": "H95 0.98, Si72 1.59", "O94": "Si74 1.62, Hf135 1.95", "H95": "O92 0.98", "Hf135": "O94 1.95, Cl139 2.33, Cl138 2.34, Cl136 2.35, N102 2.53"}, "bader_charges_e": {"O92": -1.5, "O94": -1.48, "H95": 0.66, "Hf135": 2.52}, "gap_eV": {"r²SCAN+rVV10": 2.79, "HSE06-D3(BJ)": 3.49}, "dipole_e_Å": -0.29}], "positions_Å": {"the reaction's top": "Si72 8.32 6.14 14.65; Si74 7.33 1.83 14.81; O92 8.62 4.70 15.37; H93 8.96 4.67 16.60; O94 7.30 2.74 16.14; H95 7.90 3.99 15.53; Hf135 7.15 2.58 18.16; Cl136 5.85 0.62 17.98; Cl137 9.05 4.37 18.07; Cl138 5.59 4.10 18.90; Cl139 8.38 1.78 19.99"}}, {"sort": "an attack at the N that anchors the inhibitor, with a ligand going to the face's Si", "equation": "[C₆H₄N₃]* + HfCl₄ → Cl* + [C₆H₄N₃]HfCl₃", "outcome": "DFT converged a saddle. On the way in between the inhibitors, the potential found no hump that lay above both its own top of the reaction and a level 1.1 eV under the gas.", "doubts": ["Some of these results are doubtful; see the notes after them."], "values": [{"quantity": "energy of the saddle, from the layer and the gas apart", "eV": {"r²SCAN+rVV10": 0.42, "HSE06-D3(BJ)": 0.35, "optB88-vdW": 0.34, "rev-vdW-DF2": 0.63, "ωB97M-V": 0.21}, "agreement": "The slab's 5 methods with dispersion agree on the sign, and span 0.42 eV, or 100% of r²SCAN+rVV10's value."}, {"quantity": "barrier, from the bound precursor to the saddle", "eV": {"r²SCAN+rVV10": 1.56, "HSE06-D3(BJ)": 1.53, "optB88-vdW": 1.51, "rev-vdW-DF2": 1.54, "ωB97M-V": 1.43}, "agreement": "The slab's 5 methods with dispersion span 0.13 eV, or 8% of r²SCAN+rVV10's value."}, {"quantity": "reaction energy with all the products on the surface, from the layer and the gas apart", "eV": {"r²SCAN+rVV10": -0.22, "HSE06-D3(BJ)": -0.29, "optB88-vdW": -0.18, "rev-vdW-DF2": 0.08, "ωB97M-V": -0.41}, "agreement": "The slab's 5 methods with dispersion disagree on the sign, and span 0.49 eV, or 223% of r²SCAN+rVV10's value."}, {"quantity": "reaction energy with its last product in the gas, from the layer and the gas apart", "eV": {"r²SCAN+rVV10": 0.57, "HSE06-D3(BJ)": 0.65, "optB88-vdW": 0.76, "rev-vdW-DF2": 0.61, "ωB97M-V": 0.56}, "agreement": "The slab's 5 methods with dispersion agree on the sign, and span 0.20 eV, or 35% of r²SCAN+rVV10's value."}], "states": [{"state": "the reaction's top", "energy_eV": 0.42, "lengths_Å": {"Hf135–N114": 2.15, "Cl136–Si72": 2.14, "Hf135–Cl136": 4.14, "N114–Si72": 3.31}, "height_of_its_Hf_above_the_undisturbed_layer's_highest_heavy_atom_Å": -2.2, "bonded_neighbours_Å": {"Si72": "O92 1.63, O60 1.63, O70 1.64, Cl136 2.14", "N114": "N113 1.29, N115 1.34, Hf135 2.15", "Hf135": "N114 2.15, N115 2.22, Cl139 2.33, Cl138 2.33, Cl137 2.34, O90 2.41", "Cl136": "Si72 2.14"}, "bader_charges_e": {"Si72": 3.24, "N114": -0.3, "Hf135": 2.51, "Cl136": -0.75}, "gap_eV": {"r²SCAN+rVV10": 3.05, "HSE06-D3(BJ)": 3.78}, "dipole_e_Å": -0.39}, {"state": "the products on the surface", "energy_eV": -0.22, "lengths_Å": {"Hf135–N114": 2.2, "Cl136–Si72": 2.06, "Hf135–Cl136": 3.59, "N114–Si72": 4.36}, "height_of_its_Hf_above_the_undisturbed_layer's_highest_heavy_atom_Å": -2.2, "bonded_neighbours_Å": {"Si72": "O60 1.60, O92 1.60, O70 1.63, Cl136 2.06", "N114": "N113 1.30, N115 1.35, Hf135 2.20", "Hf135": "N115 2.17, N114 2.20, Cl138 2.32, Cl139 2.36, Cl137 2.40, O90 2.37", "Cl136": "Si72 2.06"}, "bader_charges_e": {"Si72": 3.28, "N114": -0.31, "Hf135": 2.51, "Cl136": -0.78}, "gap_eV": {"r²SCAN+rVV10": 3.1, "HSE06-D3(BJ)": 3.82}, "dipole_e_Å": -0.35}, {"state": "the surface without what leaves", "energy_eV": 0.57, "lengths_Å": {"Cl136–Si72": 2.04}, "bonded_neighbours_Å": {"Si72": "O92 1.61, O60 1.61, O70 1.64, Cl136 2.04", "Cl136": "Si72 2.04"}, "bader_charges_e": {"Si72": 3.29, "Cl136": -0.78}, "gap_eV": {"r²SCAN+rVV10": 3.06, "HSE06-D3(BJ)": 3.79}, "dipole_e_Å": -0.21}], "notes_on_the_results": {"doubts": ["Its saddle wasn't followed down to the reactants and the products."]}}], "rates": {"celsius": [150, 250, 350], "gas_pressure_Pa": 10, "log10_collisions_with_a_site_per_second": [4.2, 4.1, 4.1], "the_whole_molecule": {"vibrations": "estimated", "entropy_of_adsorption_J_per_mol_K_at_250_C_and_1_bar": -181, "desorption": {"log10_prefactor_per_second_at_250_C": 17.3, "arrhenius_activation_energy_eV_at_250_C": {"r²SCAN+rVV10": 1.14, "rev-vdW-DF2": 0.92, "optB88-vdW": 1.18, "HSE06-D3(BJ)": 1.19, "ωB97M-V": 1.23}, "log10_rate_constant_per_second": {"r²SCAN+rVV10": [3.7, 6.3, 8.1], "rev-vdW-DF2": [6.4, 8.5, 9.9], "optB88-vdW": [3.2, 5.9, 7.7], "HSE06-D3(BJ)": [3.1, 5.9, 7.7], "ωB97M-V": [2.7, 5.5, 7.4], "spread": [3.7, 3.0, 2.5]}}, "log10_share_of_sites_taken_if_it_did_not_react": {"r²SCAN+rVV10": [-0.1, -2.2, -4.0], "rev-vdW-DF2": [-2.2, -4.4, -5.8], "optB88-vdW": [0.0, -1.8, -3.7], "HSE06-D3(BJ)": [0.0, -1.8, -3.6], "ωB97M-V": [0.0, -1.4, -3.3], "spread": [2.2, 3.0, 2.5]}}, "reactions": [{"equation": "O–H* + HfCl₄ → O–HfCl₃* + HCl", "vibrations": "calculated and from the clean face and estimated", "over_its_transition_state_from_the_bound_molecule": {"log10_prefactor_per_second_at_250_C": 13.1, "arrhenius_activation_energy_eV_at_250_C": {"r²SCAN+rVV10": 0.85, "rev-vdW-DF2": 0.8, "optB88-vdW": 0.83, "HSE06-D3(BJ)": 0.84, "ωB97M-V": 0.94}, "log10_rate_constant_per_second": {"r²SCAN+rVV10": [3.0, 4.9, 6.3], "rev-vdW-DF2": [3.6, 5.4, 6.6], "optB88-vdW": [3.2, 5.1, 6.4], "HSE06-D3(BJ)": [3.1, 5.0, 6.3], "ωB97M-V": [1.9, 4.1, 5.5], "spread": [1.7, 1.3, 1.1]}}, "log10_reverse_rate_constant_per_second": {"r²SCAN+rVV10": ["at once", "at once", "at once"], "rev-vdW-DF2": ["at once", "at once", "at once"], "optB88-vdW": ["at once", "at once", "at once"], "HSE06-D3(BJ)": ["at once", "at once", "at once"], "ωB97M-V": [12.3, 12.5, 12.6]}, "desorption_of_its_by_product": "at once", "log10_chance_that_a_colliding_molecule_reacts_before_it_leaves": {"r²SCAN+rVV10": [-1.1, -1.7, -2.0], "rev-vdW-DF2": [-3.1, -3.3, -3.4], "optB88-vdW": [-0.4, -1.0, -1.4], "HSE06-D3(BJ)": [-0.5, -1.1, -1.5], "ωB97M-V": [-0.8, -1.4, -1.8], "spread": [2.7, 2.3, 2.0]}, "log10_rate_per_site_per_second_if_it_were_the_only_reaction": {"r²SCAN+rVV10": [2.5, 2.4, 2.1], "rev-vdW-DF2": [1.0, 0.8, 0.7], "optB88-vdW": [2.9, 3.1, 2.7], "HSE06-D3(BJ)": [2.8, 3.0, 2.6], "ωB97M-V": [1.9, 2.7, 2.2], "spread": [1.9, 2.3, 2.0]}}, {"equation": "[C₆H₄N₃]* + HfCl₄ → Cl* + [C₆H₄N₃]HfCl₃, where the inhibitor's group is in square brackets", "vibrations": "estimated", "over_its_transition_state_from_the_bound_molecule": {"log10_prefactor_per_second_at_250_C": 13.1, "log10_rate_constant_per_second": {"r²SCAN+rVV10": [-6.0, -2.3, 0.2], "rev-vdW-DF2": [-5.7, -2.1, 0.3], "optB88-vdW": [-5.4, -1.9, 0.5], "HSE06-D3(BJ)": [-5.6, -2.1, 0.4], "ωB97M-V": [-4.4, -1.1, 1.2], "spread": [1.6, 1.2, 1.0]}}, "log10_rate_per_site_per_second_if_it_were_the_only_reaction": {"r²SCAN+rVV10": [-6.1, -4.5, -3.8], "rev-vdW-DF2": [-8.0, -6.5, -5.5], "optB88-vdW": [-5.5, -3.7, -3.1], "HSE06-D3(BJ)": [-5.7, -3.8, -3.2], "ωB97M-V": [-4.5, -2.5, -2.1], "spread": [3.5, 4.0, 3.4]}}]}}, "on_the_layer_with_one_molecule_missing": {"the_layer_alone": {"room_above_the_roomiest_site_Å": 4.5, "gap_eV": {"r²SCAN+rVV10": 3.15, "HSE06-D3(BJ)": 3.89}, "band_edges_from_the_vacuum_eV": {"r²SCAN+rVV10": {"highest_filled": -6.18, "lowest_empty": -3.03}, "HSE06-D3(BJ)": {"highest_filled": -6.56, "lowest_empty": -2.68}}, "dipole_e_Å": -0.26}, "binding": {"value": {"quantity": "adsorption energy of the whole precursor, which is negative where it binds", "eV": {"r²SCAN+rVV10": -1.45, "HSE06-D3(BJ)": -1.42, "optB88-vdW": -1.38, "rev-vdW-DF2": -1.15, "ωB97M-V": -1.56}, "agreement": "The slab's 5 methods with dispersion agree on the sign, and span 0.41 eV, or 28% of r²SCAN+rVV10's value."}, "held_by": "bonding of its Hf to the face's O, bonding of its Hf to an inhibitor's N and hydrogen bonding of its Cl to the face's H", "shortest_distances_Å": {"its Cl to the face's H": 2.26, "its Hf to an inhibitor's N": 2.56, "its Hf to the face's O": 2.27}, "height_of_its_Hf_above_the_undisturbed_layer's_highest_heavy_atom_Å": -0.3, "bader_charge_of_the_bound_molecule_e": -0.07, "notes_on_the_results": {"doubts": ["The search met a form of the layer that lies 0.20 eV below the one that it was given, and its energies count from that."]}}, "reactions": [{"sort": "exchange of its Cl with the face's O–H", "equation": "O–H* + HfCl₄ → O–HfCl₃* + HCl", "outcome": "DFT converged a saddle, which in the learned potential leads from the whole precursor to the products. On the way in between the inhibitors, the potential found no hump that lay above both its own top of the reaction and a level 1.1 eV under the gas.", "values": [{"quantity": "energy of the saddle, from the layer and the gas apart", "eV": {"r²SCAN+rVV10": -0.24, "HSE06-D3(BJ)": -0.16, "optB88-vdW": -0.19, "rev-vdW-DF2": -0.02, "ωB97M-V": -0.28}, "agreement": "The slab's 5 methods with dispersion agree on the sign, and span 0.26 eV, or 108% of r²SCAN+rVV10's value."}, {"quantity": "barrier, from the bound precursor to the saddle", "eV": {"r²SCAN+rVV10": 1.21, "HSE06-D3(BJ)": 1.27, "optB88-vdW": 1.19, "rev-vdW-DF2": 1.13, "ωB97M-V": 1.28}, "agreement": "The slab's 5 methods with dispersion span 0.15 eV, or 12% of r²SCAN+rVV10's value."}, {"quantity": "that top less the same reaction's on the clean face, each from its own reactants apart, in its own cell and at its own best site, which needn't be the same one", "eV": {"r²SCAN+rVV10": 0.49, "HSE06-D3(BJ)": 0.58, "optB88-vdW": 0.5, "rev-vdW-DF2": 0.44, "ωB97M-V": 0.44}, "agreement": "The slab's 5 methods with dispersion agree on the sign, and span 0.14 eV, or 29% of r²SCAN+rVV10's value."}, {"quantity": "reaction energy with all the products on the surface, from the layer and the gas apart", "eV": {"r²SCAN+rVV10": -0.46, "HSE06-D3(BJ)": -0.44, "optB88-vdW": -0.48, "rev-vdW-DF2": -0.26, "ωB97M-V": -0.59}, "agreement": "The slab's 5 methods with dispersion agree on the sign, and span 0.33 eV, or 72% of r²SCAN+rVV10's value."}, {"quantity": "reaction energy with its last product in the gas, from the layer and the gas apart", "eV": {"r²SCAN+rVV10": -0.45, "HSE06-D3(BJ)": -0.49, "optB88-vdW": -0.51, "rev-vdW-DF2": -0.32, "ωB97M-V": -0.62}, "agreement": "The slab's 5 methods with dispersion agree on the sign, and span 0.30 eV, or 67% of r²SCAN+rVV10's value."}], "states": [{"state": "the reaction's top", "energy_eV": -0.24, "lengths_Å": {"H95–Cl126": 1.38, "Hf124–O94": 2.04, "O94–H95": 1.49, "Hf124–Cl126": 2.79}, "height_of_its_Hf_above_the_undisturbed_layer's_highest_heavy_atom_Å": -0.5, "bonded_neighbours_Å": {"O94": "Si74 1.60, Hf124 2.04", "H95": "Cl126 1.38", "Hf124": "O94 2.04, Cl128 2.34, Cl125 2.35, Cl127 2.35, Cl126 2.79, N115 2.43", "Cl126": "H95 1.38, Hf124 2.79"}, "bader_charges_e": {"O94": -1.49, "H95": 0.45, "Hf124": 2.53, "Cl126": -0.48}, "gap_eV": {"r²SCAN+rVV10": 2.79, "HSE06-D3(BJ)": 3.51}, "dipole_e_Å": -0.6}, {"state": "the products on the surface", "energy_eV": -0.46, "lengths_Å": {"H95–Cl126": 1.31, "Hf124–O94": 1.94, "O94–H95": 2.6, "Hf124–Cl126": 2.88}, "height_of_its_Hf_above_the_undisturbed_layer's_highest_heavy_atom_Å": -0.6, "bonded_neighbours_Å": {"O94": "Si74 1.58, Hf124 1.94", "H95": "Cl126 1.31", "Hf124": "O94 1.94, Cl128 2.33, Cl125 2.36, Cl127 2.38, Cl126 2.88, N115 2.56", "Cl126": "H95 1.31, Hf124 2.88"}, "bader_charges_e": {"O94": -1.51, "H95": 0.39, "Hf124": 2.53, "Cl126": -0.38}, "gap_eV": {"r²SCAN+rVV10": 2.87, "HSE06-D3(BJ)": 3.59}, "dipole_e_Å": -0.8}, {"state": "the surface without what leaves", "energy_eV": -0.45, "lengths_Å": {"Hf124–O94": 1.97}, "height_of_its_Hf_above_the_undisturbed_layer's_highest_heavy_atom_Å": -0.9, "bonded_neighbours_Å": {"O94": "Si74 1.59, Hf124 1.97", "Hf124": "O94 1.97, O92 2.39, Cl127 2.34, Cl128 2.35, Cl125 2.42, N115 2.39"}, "bader_charges_e": {"O94": -1.5, "Hf124": 2.56}, "gap_eV": {"r²SCAN+rVV10": 2.68, "HSE06-D3(BJ)": 3.39}, "dipole_e_Å": -0.93}], "positions_Å": {"the reaction's top": "Si74 7.32 1.97 14.79; O94 7.01 2.90 16.06; H95 5.59 2.72 16.49; N115 6.59 5.57 16.78; Hf124 7.32 3.58 17.96; Cl125 9.42 4.62 17.92; Cl126 4.66 2.83 17.51; Cl127 6.52 4.35 20.03; Cl128 8.04 1.46 18.63"}, "notes_on_the_results": {"doubts": ["The search met a form of the layer that lies 0.20 eV below the one that it was given, and its energies count from that."]}}, {"sort": "an attack at the N that anchors the inhibitor, with a ligand going to the face's Si", "equation": "[C₆H₄N₃]* + HfCl₄ → Cl* + [C₆H₄N₃]HfCl₃", "outcome": "DFT converged a saddle. On the way in between the inhibitors, the potential found no hump that lay above both its own top of the reaction and a level 1.1 eV under the gas.", "doubts": ["Some of these results are doubtful; see the notes after them."], "values": [{"quantity": "energy of the saddle, from the layer and the gas apart", "eV": {"r²SCAN+rVV10": 0.24, "HSE06-D3(BJ)": 0.19, "optB88-vdW": 0.2, "rev-vdW-DF2": 0.5, "ωB97M-V": 0.02}, "agreement": "The slab's 5 methods with dispersion agree on the sign, and span 0.48 eV, or 200% of r²SCAN+rVV10's value."}, {"quantity": "barrier, from the bound precursor to the saddle", "eV": {"r²SCAN+rVV10": 1.69, "HSE06-D3(BJ)": 1.61, "optB88-vdW": 1.58, "rev-vdW-DF2": 1.66, "ωB97M-V": 1.57}, "agreement": "The slab's 5 methods with dispersion span 0.12 eV, or 7% of r²SCAN+rVV10's value."}, {"quantity": "reaction energy with all the products on the surface, from the layer and the gas apart", "eV": {"r²SCAN+rVV10": -0.19, "HSE06-D3(BJ)": -0.27, "optB88-vdW": -0.14, "rev-vdW-DF2": 0.05, "ωB97M-V": -0.39}, "agreement": "The slab's 5 methods with dispersion disagree on the sign, and span 0.44 eV, or 232% of r²SCAN+rVV10's value."}, {"quantity": "reaction energy with its last product in the gas, from the layer and the gas apart", "eV": {"r²SCAN+rVV10": 0.69, "HSE06-D3(BJ)": 0.75, "optB88-vdW": 0.86, "rev-vdW-DF2": 0.71, "ωB97M-V": 0.63}, "agreement": "The slab's 5 methods with dispersion agree on the sign, and span 0.23 eV, or 33% of r²SCAN+rVV10's value."}], "states": [{"state": "the reaction's top", "energy_eV": 0.24, "lengths_Å": {"Hf124–N116": 2.16, "Cl125–Si72": 2.12, "Hf124–Cl125": 4.32, "N116–Si72": 3.42}, "height_of_its_Hf_above_the_undisturbed_layer's_highest_heavy_atom_Å": -1.3, "bonded_neighbours_Å": {"Si72": "O70 1.62, O60 1.63, O92 1.64, Cl125 2.12", "N116": "N115 1.29, N117 1.35, Hf124 2.16", "Hf124": "N116 2.16, N117 2.19, Cl128 2.32, Cl127 2.33, Cl126 2.35, O90 2.42", "Cl125": "Si72 2.12"}, "bader_charges_e": {"Si72": 3.26, "N116": -0.3, "Hf124": 2.51, "Cl125": -0.75}, "gap_eV": {"r²SCAN+rVV10": 3.42, "HSE06-D3(BJ)": 4.16}, "dipole_e_Å": -0.79}, {"state": "the products on the surface", "energy_eV": -0.19, "lengths_Å": {"Hf124–N116": 2.17, "Cl125–Si72": 2.04, "Hf124–Cl125": 4.26, "N116–Si72": 4.92}, "height_of_its_Hf_above_the_undisturbed_layer's_highest_heavy_atom_Å": -0.9, "bonded_neighbours_Å": {"Si72": "O60 1.61, O70 1.62, O92 1.62, Cl125 2.04", "N116": "N115 1.29, N117 1.36, Hf124 2.17", "Hf124": "N117 2.14, N116 2.17, Cl128 2.34, Cl127 2.34, Cl126 2.36, O90 2.48", "Cl125": "Si72 2.04"}, "bader_charges_e": {"Si72": 3.28, "N116": -0.3, "Hf124": 2.5, "Cl125": -0.79}, "gap_eV": {"r²SCAN+rVV10": 3.32, "HSE06-D3(BJ)": 4.06}, "dipole_e_Å": -0.66}, {"state": "the surface without what leaves", "energy_eV": 0.69, "lengths_Å": {"Cl125–Si72": 2.04}, "bonded_neighbours_Å": {"Si72": "O92 1.62, O60 1.62, O70 1.62, Cl125 2.04", "Cl125": "Si72 2.04"}, "bader_charges_e": {"Si72": 3.28, "Cl125": -0.79}, "gap_eV": {"r²SCAN+rVV10": 3.46, "HSE06-D3(BJ)": 4.19}, "dipole_e_Å": -0.53}], "notes_on_the_results": {"doubts": ["Its saddle wasn't followed down to the reactants and the products.", "The search met a form of the layer that lies 0.20 eV below the one that it was given, and its energies count from that."]}}], "rates": {"celsius": [150, 250, 350], "gas_pressure_Pa": 10, "log10_collisions_with_a_site_per_second": [4.2, 4.1, 4.1], "the_whole_molecule": {"vibrations": "estimated", "entropy_of_adsorption_J_per_mol_K_at_250_C_and_1_bar": -176, "desorption": {"log10_prefactor_per_second_at_250_C": 17.1, "arrhenius_activation_energy_eV_at_250_C": {"r²SCAN+rVV10": 1.44, "rev-vdW-DF2": 1.14, "optB88-vdW": 1.37, "HSE06-D3(BJ)": 1.41, "ωB97M-V": 1.54}, "log10_rate_constant_per_second": {"r²SCAN+rVV10": [0.0, 3.3, 5.5], "rev-vdW-DF2": [3.5, 6.1, 7.9], "optB88-vdW": [0.8, 3.9, 6.0], "HSE06-D3(BJ)": [0.3, 3.5, 5.7], "ωB97M-V": [-1.3, 2.2, 4.6], "spread": [4.8, 3.9, 3.3]}}, "log10_share_of_sites_taken_if_it_did_not_react": {"r²SCAN+rVV10": [0.0, -0.1, -1.4], "rev-vdW-DF2": [-0.1, -2.0, -3.8], "optB88-vdW": [0.0, -0.2, -2.0], "HSE06-D3(BJ)": [0.0, -0.1, -1.6], "ωB97M-V": [0.0, 0.0, -0.6], "spread": [0.1, 2.0, 3.2]}}, "reactions": [{"equation": "O–H* + HfCl₄ → O–HfCl₃* + HCl", "vibrations": "calculated and from the clean face and estimated", "over_its_transition_state_from_the_bound_molecule": {"log10_prefactor_per_second_at_250_C": 13.1, "arrhenius_activation_energy_eV_at_250_C": {"r²SCAN+rVV10": 1.2, "rev-vdW-DF2": 1.12, "optB88-vdW": 1.18, "HSE06-D3(BJ)": 1.26, "ωB97M-V": 1.27}, "log10_rate_constant_per_second": {"r²SCAN+rVV10": [-1.2, 1.5, 3.4], "rev-vdW-DF2": [-0.2, 2.3, 4.1], "optB88-vdW": [-1.0, 1.7, 3.6], "HSE06-D3(BJ)": [-1.8, 1.0, 3.0], "ωB97M-V": [-2.0, 0.9, 2.8], "spread": [1.8, 1.4, 1.3]}}, "log10_reverse_rate_constant_per_second": {"r²SCAN+rVV10": [11.2, 11.6, 11.9], "rev-vdW-DF2": [11.0, 11.4, 11.8], "optB88-vdW": [10.3, 10.9, 11.3], "HSE06-D3(BJ)": [10.5, 11.0, 11.4], "ωB97M-V": [10.1, 10.7, 11.2], "spread": [1.1, 0.9, 0.7]}, "desorption_of_its_by_product": "at once", "log10_chance_that_a_colliding_molecule_reacts_before_it_leaves": {"r²SCAN+rVV10": [-1.2, -1.7, -2.1], "rev-vdW-DF2": [-3.7, -3.8, -3.8], "optB88-vdW": [-1.8, -2.2, -2.5], "HSE06-D3(BJ)": [-2.2, -2.5, -2.8], "ωB97M-V": [-0.8, -1.4, -1.8], "spread": [2.9, 2.4, 2.0]}, "log10_rate_per_site_per_second_if_it_were_the_only_reaction": {"r²SCAN+rVV10": [-1.2, 1.5, 2.0], "rev-vdW-DF2": [-0.3, 0.3, 0.3], "optB88-vdW": [-1.0, 1.5, 1.6], "HSE06-D3(BJ)": [-1.8, 0.9, 1.3], "ωB97M-V": [-2.0, 0.9, 2.2], "spread": [1.7, 1.2, 1.9]}}, {"equation": "[C₆H₄N₃]* + HfCl₄ → Cl* + [C₆H₄N₃]HfCl₃, where the inhibitor's group is in square brackets", "vibrations": "estimated", "over_its_transition_state_from_the_bound_molecule": {"log10_prefactor_per_second_at_250_C": 13.1, "log10_rate_constant_per_second": {"r²SCAN+rVV10": [-7.6, -3.6, -0.9], "rev-vdW-DF2": [-7.2, -3.3, -0.7], "optB88-vdW": [-6.2, -2.6, 0.0], "HSE06-D3(BJ)": [-6.6, -2.9, -0.3], "ωB97M-V": [-6.2, -2.5, 0.0], "spread": [1.4, 1.1, 0.9]}}, "log10_rate_per_site_per_second_if_it_were_the_only_reaction": {"r²SCAN+rVV10": [-7.6, -3.7, -2.4], "rev-vdW-DF2": [-7.2, -5.3, -4.5], "optB88-vdW": [-7.9, -3.2, -2.1], "HSE06-D3(BJ)": [-7.2, -3.0, -2.0], "ωB97M-V": [-7.3, -2.7, -0.7], "spread": [0.7, 2.6, 3.8]}}]}}, "run_times": ["annealing of the layer with the learned potential PET-MAD and D3(BJ), 2 runs (123 to 134 atoms): 664 to 867 s each on 16 vCPUs (AMD EPYC).", "search for the precursor's poses on the layer with the learned potential PET-MAD and D3(BJ), 2 runs (128 to 139 atoms): 764 to 840 s each on 16 vCPUs (AMD EPYC).", "search for the precursor's reaction in the layer with the learned potential PET-MAD and D3(BJ), 4 runs (128 to 139 atoms): 1,470 to 3,211 s each on 16 vCPUs (AMD EPYC).", "r²SCAN+rVV10 relaxation of a molecule in the DFT code, with the learned potential PET-MAD choosing the steps, 2 runs (2 to 5 atoms): 15 to 19 s each on 8 vCPUs (AMD EPYC).", "r²SCAN+rVV10 single point of a molecule in the DFT code, with a search for lower electronic states, 2 runs (2 to 5 atoms): 16 to 35 s each on 8 vCPUs (AMD EPYC).", "r²SCAN+rVV10 relaxation, with the learned potential PET-MAD choosing the steps, 17 runs (111 to 139 atoms): 25 to 175 s each on 16 vCPUs (AMD EPYC, Intel Xeon).", "anneals by molecular dynamics, and relaxations with a learned potential, and not DFT, 6 runs (128 to 139 atoms): 61 to 195 s each on one shared H100.", "r²SCAN+rVV10 single point, with a search for lower electronic states, 16 runs (111 to 139 atoms): 90 to 465 s each on 16 vCPUs (AMD EPYC, Intel Xeon).", "r²SCAN+rVV10 search for a saddle in the DFT code, with the learned potential PET-MAD choosing the steps, 5 runs (128 to 139 atoms): 110 to 271 s each on 16 vCPUs (AMD EPYC, Intel Xeon).", "r²SCAN+rVV10 relaxation of a molecule in the DFT code, with the learned potential PET-MAD choosing the steps, 2 runs (17 atoms): 235 to 253 s each on 16 vCPUs (Intel Xeon).", "r²SCAN+rVV10 single point of a molecule in the DFT code, with a search for lower electronic states, 2 runs (17 atoms): 61 to 333 s each on 16 vCPUs (AMD EPYC, Intel Xeon).", "rev-vdW-DF2 single point, with a search for lower electronic states, 2 runs (123 to 134 atoms): 56 to 65 s each on 16 vCPUs (AMD EPYC).", "optB88-vdW single point, with a search for lower electronic states, 2 runs (123 to 134 atoms): 62 to 65 s each on 16 vCPUs (AMD EPYC).", "HSE06-D3(BJ) single point, with a search for lower electronic states, 2 runs (123 to 134 atoms): 14 to 22 s each on one H200.", "ωB97M-V single point, with a search for lower electronic states, 2 runs (123 to 134 atoms): 35 to 37 s each on one H200.", "rev-vdW-DF2 single point of a molecule in the DFT code, with a search for lower electronic states, 2 runs (2 to 5 atoms): 15 to 25 s each on 8 vCPUs (AMD EPYC).", "optB88-vdW single point of a molecule in the DFT code, with a search for lower electronic states, 2 runs (2 to 5 atoms): 11 to 25 s each on 8 vCPUs (AMD EPYC).", "HSE06-D3(BJ) single point of a molecule in the DFT code, with a search for lower electronic states, 2 runs (2 to 5 atoms): 14 to 31 s each on 8 vCPUs (AMD EPYC).", "ωB97M-V single point of a molecule in the DFT code, with a search for lower electronic states, 2 runs (2 to 5 atoms): 35 to 54 s each on 8 vCPUs (AMD EPYC).", "rev-vdW-DF2 single point of a molecule in the DFT code, with a search for lower electronic states, 2 runs (17 atoms): 75 to 92 s each on 16 vCPUs (Intel Xeon).", "optB88-vdW single point of a molecule in the DFT code, with a search for lower electronic states, 2 runs (17 atoms): 127 to 130 s each on 16 vCPUs (Intel Xeon).", "HSE06-D3(BJ) single point of a molecule in the DFT code, with a search for lower electronic states, 2 runs (17 atoms): 13 to 16 s each on one H100.", "ωB97M-V single point of a molecule in the DFT code, with a search for lower electronic states, 2 runs (17 atoms): 28 to 38 s each on one H100.", "rev-vdW-DF2 single points on 7 structures in the DFT code, with a search for lower electronic states, 2 runs (128 to 139 atoms): 816 to 1,142 s each on 16 vCPUs (Intel Xeon).", "optB88-vdW single points on 7 structures in the DFT code, with a search for lower electronic states, 2 runs (128 to 139 atoms): 1,005 to 1,190 s each on 16 vCPUs (Intel Xeon).", "HSE06-D3(BJ) single points on 7 structures in the DFT code, with a search for lower electronic states, 2 runs (128 to 139 atoms): 121 to 140 s each on one H100.", "ωB97M-V single points on 7 structures in the DFT code, with a search for lower electronic states, 2 runs (128 to 139 atoms): 236 to 247 s each on one H100.", "r²SCAN+rVV10 force constants by finite differences in the DFT code, 4 runs (123 to 139 atoms): 198 to 2,101 s each on 16 vCPUs (AMD EPYC, Intel Xeon).", "r²SCAN+rVV10 force constants by finite differences in the DFT code (5 atoms): 127 s on 8 vCPUs (AMD EPYC)."]}